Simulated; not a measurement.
{"formula": "CoRuAlGe", "space_group": "F-43m", "property": "Mössbauer parameters", "of": {"nucleus": "99Ru"}, "method": {"name": "r²SCAN", "program": "dft", "known_error": "In our tests its isomer shifts missed 11 measured ones by 0.06 mm/s on average, of a range of 1.9."}, "notes": ["The parameters are for atoms at rest. Velocities are for the γ ray of 89.4 keV. The coupling is eQVzz, for the excited level's tabulated quadrupole moment Q of +231 mb (Stone, IAEA, INDC(NDS)-0833, 2021).", "The hyperfine field rests on the calculated magnetic order, leaves out its orbital and dipolar parts, which can be as large, and isn't given as a value. In our tests on two oxides, with parallel spins, it was 0.9 and 2.9 times the measured one.", "The isomer shift is against Ru metal, from the density at the nucleus by a straight line that is fitted to the measured shifts of 11 sites. Four of those are complex ions, which we calculated in salts of our own choice. We haven't compared this nucleus's calculated couplings with measured ones.", "The gradients are those of the magnetic state, whose order, uneven filling of the orbitals or slight distortion can give a site a gradient or an asymmetry that the structure's symmetry forbids.", "The remaining notes are on the crystal's structure and ground state.", "r²SCAN puts the magnetic metals Cr, Fe and Co too low in energy beside many of their compounds, so one that has been made can seem unstable, most of all where that element is among its competing phases.", "r²SCAN can give a metal moments that are too large, or that the real one lacks, and can choose the wrong order."], "caution": "The crystal's structure or ground state is in some doubt; see the notes after the results.", "values": {"sites": {"Ru": {"isomer_shift_mm_per_s": -0.43, "quadrupole_coupling_mm_per_s": 0.03, "Vzz_1e21_V_per_m2": 0.42, "asymmetry": 0, "Vzz_axis": "along ⟨100⟩", "contact_hyperfine_field_T": null}}}, "structure": {"cell": {"a": 5.848}, "sites": [["Co", "4a", 0, 0, 0], ["Ru", "4b", 0.5, 0.5, 0.5], ["Al", "4c", 0.25, 0.25, 0.25], ["Ge", "4d", 0.75, 0.75, 0.75]], "relaxed_in": "r²SCAN", "starting_structure": "a calculated one from the Alexandria database"}, "ground_state": {"method": "r²SCAN", "program": "dft", "energy_above_hull_meV_per_atom": 98, "magnetic_order": "antiferromagnetic"}, "notes_on_the_results": {"notes": ["At Ru the calculation gives a contact hyperfine field of size 7.8 T.", "By Löwdin's projections, Ru's d orbitals hold 7.71 electrons, and dxy + dx²−y² − (dxz + dyz)/2 − dz² is 0.00, with z along the axis of Vzz. These counts move charge from anions to cations, so they compare only between sites with like neighbours, and to about 0.03 electron. A positive imbalance makes Vzz more positive, but uneven p orbitals, which aren't counted, often outweigh it.", "The structure's symmetry would allow no gradient at Ru, but the magnetic order, or a distortion too slight to be shown, breaks that symmetry.", "The remaining notes are on the crystal's structure and ground state.", "In its magnetic order, a distortion strains the crystal by up to 0.3%, which is averaged out in the structure that is given."]}, "run_times": {"this_property": ["r²SCAN single point with electric field gradients, 2 runs (8 atoms, spin-polarised): 61 s (1,792 k-points) and 2.0 min (3,920 k-points) on 16 vCPUs (AMD EPYC).", "r²SCAN single point (8 atoms, 864 k-points, spin-polarised): 2.3 min on 4 vCPUs (AMD EPYC).", "Together these used 58 vCPU-minutes."]}}